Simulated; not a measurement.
{"reaction": "[V(vinyl)4]2 → 2 V(vinyl)4", "what": "Splitting the dimer of tetravinylvanadium, in the gas", "ligands": {"vinyl": "vinyl"}, "about": "Each species is calculated as one uncharged molecule in vacuum, in its lowest form found, whatever its form in a real solid, liquid or vapour. Molecules are chosen to fill series, and some have never been made.", "series": ["Splitting the dimer of M(vinyl)4, in the gas", "Splitting the dimer of VZ4, in the gas"], "method": {"program": "The DFT code, in Gaussian basis sets, with all electrons and scalar relativity (X2C).", "structures": "Shapes, conformers and spins were searched with the learned potential OrbMol-v2. The lowest few of each spin were then relaxed in PBE0-D3(BJ), which also gave the harmonic vibrations. That used x2c-TZVPPall on C and H, and the energies' basis on other atoms.", "energies": "Single points on those structures, each with a search for lower electronic states, in x2c-TZVPPall (quadruple zeta from K on) with added diffuse functions, and with no counterpoise correction. Open shells are unrestricted, and so is a singlet where that lowers it. Each species has the spin that is lowest in ωB97M-V, which is the main method. ωB97M(2) is a double hybrid. Its second-order term can fail badly for a partly filled d shell, above all in the first row.", "thermal_terms": "An ideal gas at 1 bar, of rigid rotors with PBE0-D3(BJ)'s unscaled harmonic vibrations. The entropy of modes under about 100 cm⁻¹ is damped by Grimme's formula. Only one conformer counts, so entropies and free energies of floppy molecules are rough. All the methods share these terms, and the spin–orbit shift.", "charges_and_bond_orders": "Intrinsic charges and spin populations come from the DFT code's own form of intrinsic atomic orbitals, and bond orders are Wiberg–Mayer indices in similar orbitals.", "spin_orbit_coupling": "Only degenerate radicals' first-order lowering is counted, from their PBE0 orbitals, or for a free atom from the DFT code's built-in PBE atom."}, "check_against_measurements": "This reaction counts as unchecked, as the check had too few cases like it. On 20 measured enthalpies of splitting dimers (halides of Li, Na, K, Al, Ga, In, Sn and Fe, and Al2Me6), ωB97M-V is off by a mean of 5 kJ/mol (3.1%), and passes the marks that were set beforehand.", "check_of_the_search": "Of 139 random reactions that were searched again, with 2.5 times the effort and other random starts, 0 of 263 species and 2 of 32 saddles came out over 4 kJ/mol lower. The largest fall in a barrier was 41 kJ/mol (13%). The reaction enthalpies moved by a mean of 0.1 kJ/mol (0.04%). That leaves out 1 whose repeat hadn't ended.", "doubts": ["Some of these results are doubtful; see the notes after them."], "products_less_reactants": {"enthalpy_at_298_K_kJ_per_mol": {"ωB97M-V": 18.0, "PBE0-D3(BJ)": 38.9, "r²SCAN-D4": 58.4, "ωB97M(2)": 78.6}, "agreement": "The 4 values agree on its sign. They span 61 kJ/mol, or 337% of ωB97M-V's.", "its_parts_kJ_per_mol": {"ωB97M-V electronic energy": 23.2, "spin–orbit shift": 0.0, "PBE0-D3(BJ) zero-point energy": -12.7, "heating to 298 K": 7.5}, "PBE0-D3(BJ)_entropy_at_298_K_J_per_mol_K": 258, "ωB97M-V_Gibbs_energy_at_1_bar_kJ_per_mol": {"298 K": -59, "500 K": -108, "700 K": -155}, "D3(BJ)_dispersion's_part_of_PBE0's_value_kJ_per_mol": 50.6}, "ceilings_on_the_rate": {"method": "A rough ceiling, as no path was searched: the equilibrium constant, times the rate at which the two products would rejoin if every collision of hard spheres 5 Å across did so, and at most kT/h. A barrier to rejoining, a change of spin or the need to line up makes the real rate lower, perhaps by powers of ten. It's the forward rate alone, in the high-pressure limit, so a small molecule at a reactor's pressure can be far slower, and a surface far faster. The rates aren't checked against measurements, and an error of 10 kJ/mol changes one 8-fold at 300 °C. The methods share their entropies, whose error can be tenfold too, and isn't in the spread.", "200 °C": "In every method it's at the cap that kT/h sets, 10^13.0 per s, so the energies don't limit it.", "300 °C": "In every method it's at the cap that kT/h sets, 10^13.1 per s, so the energies don't limit it.", "400 °C": "In every method it's at the cap that kT/h sets, 10^13.1 per s, so the energies don't limit it."}, "species": [{"species": "[V(vinyl)4]2", "name": "tetravinylvanadium dimer", "formula": "C16H24V2", "spin": "triplet", "⟨S²⟩_in_ωB97M-V": 2.044, "spins_tried": ["singlet", "triplet"], "electronic_energies_of_other_low_spins_over_this_one_kJ_per_mol": {"broken-symmetry singlet (a mixture of spins, with ⟨S²⟩ = 1.03 in ωB97M-V)": {"ωB97M-V": 0.6, "PBE0-D3(BJ)": 1.6, "r²SCAN-D4": 1.3, "ωB97M(2)": 1.9}}, "starts_relaxed": {"by the learned potential": 102, "by DFT, until clearly higher": 8}, "in_PBE0-D3(BJ)": {"bonds_to_the_centre": [{"ligand": "vinyl", "count": 1, "binds": "bridging", "distances_Å": {"V–C": [2.047, 2.205]}, "sum_of_those_bonds'_orders": 1.06, "ligand's_intrinsic_charge_e": -0.3}, {"ligand": "vinyl", "count": 1, "distances_Å": {"V–C": 1.938}, "bond_order": 0.88, "relaxed_force_constant_N_per_m": 265, "ligand's_intrinsic_charge_e": -0.13}, {"ligand": "vinyl", "count": 2, "distances_Å": {"V–C": 2.05}, "bond_order": 0.77, "relaxed_force_constant_N_per_m": 156, "ligand's_intrinsic_charge_e": -0.31}, {"ligand": "vinyl", "count": 1, "binds": "bridging", "distances_Å": {"V–C": [2.092, 2.374]}, "sum_of_those_bonds'_orders": 0.84, "ligand's_intrinsic_charge_e": -0.31}, {"ligand": "vinyl", "count": 1, "distances_Å": {"V–C": 1.996}, "bond_order": 0.87, "relaxed_force_constant_N_per_m": 206, "ligand's_intrinsic_charge_e": -0.31}, {"ligand": "vinyl", "count": 2, "distances_Å": {"V–C": 2.027}, "bond_order": 0.78, "relaxed_force_constant_N_per_m": 193, "ligand's_intrinsic_charge_e": -0.34}], "angles_degrees": {"C–V–C": [74, 77, 80, 99, 101, 104, 116, 124, 131, 140]}, "distance_between_the_centres_Å": 3.078, "bond_order_between_the_centres": 0.09, "centre's_charge_e": {"intrinsic": 1.14, "Bader": 1.68}, "centre's_intrinsic_spin_population": 0.92, "dipole_moment_D": 1.12, "highest_filled_level_eV": -5.94, "orbital_gap_eV": 3.06, "zero_point_energy_kJ_per_mol": 873.5, "entropy_at_298_K_J_per_mol_K": 722, "strongest_harmonic_infrared_bands_[cm⁻¹,km/mol]": [[435, 81], [497, 111], [536, 84], [919, 71], [3110, 103]], "atoms_Å": "V 0.000 0.000 0.000; C -1.853 1.430 0.241; C -2.200 0.135 0.035; H -2.011 1.938 1.185; H -1.546 2.071 -0.582; H -2.604 -0.381 0.918; C 1.610 0.560 -1.422; C 0.359 0.487 -1.842; H 1.869 0.313 -0.356; H 2.505 0.839 -1.970; H -0.029 0.707 -2.824; C 2.470 -1.642 0.986; C 1.294 -1.052 1.193; H 2.974 -1.618 0.023; H 2.984 -2.192 1.769; H 0.856 -1.151 2.190; C 1.104 2.570 1.271; C 0.432 1.425 1.403; H 1.323 3.209 2.123; H 1.465 2.925 0.310; H 0.090 1.163 2.409; V -2.406 -1.263 -1.446; C -1.494 -2.780 0.506; C -0.587 -2.005 -0.114; H -2.225 -2.387 1.206; H -1.507 -3.861 0.397; H 0.136 -2.522 -0.745; C -4.281 -3.542 -1.919; C -3.956 -2.490 -1.167; H -5.169 -4.141 -1.728; H -3.676 -3.847 -2.767; H -4.621 -2.230 -0.337; C -3.107 0.892 -3.453; C -3.425 0.254 -2.324; H -2.220 0.650 -4.032; H -3.726 1.685 -3.869; H -4.341 0.586 -1.828; C -0.927 -3.101 -3.189; C -1.293 -1.827 -3.046; H -0.511 -3.498 -4.114; H -1.042 -3.829 -2.387; H -1.149 -1.171 -3.906"}}, {"species": "V(vinyl)4", "name": "tetravinylvanadium", "formula": "C8H12V", "spin": "doublet", "⟨S²⟩_in_ωB97M-V": 0.765, "starts_relaxed": {"by the learned potential": 48, "by DFT, until clearly higher": 3}, "in_PBE0-D3(BJ)": {"bonds_to_the_centre": [{"ligand": "vinyl", "count": 4, "distances_Å": {"V–C": 1.997}, "bond_order": 0.86, "relaxed_force_constant_N_per_m": 217, "ligand's_intrinsic_charge_e": -0.32}], "angles_degrees": {"C–V–C": [103, 113]}, "centre's_charge_e": {"intrinsic": 1.27, "Bader": 1.76}, "centre's_intrinsic_spin_population": 1.16, "dipole_moment_D": 0.02, "highest_filled_level_eV": -6.53, "orbital_gap_eV": 3.8, "zero_point_energy_kJ_per_mol": 430.4, "entropy_at_298_K_J_per_mol_K": 490, "strongest_harmonic_infrared_bands_[cm⁻¹,km/mol]": [[570, 250], [615, 96], [998, 105], [1028, 73], [3092, 90]], "atoms_Å": "V 0.000 0.000 0.000; C 2.790 0.714 0.025; C 1.571 1.223 -0.165; H 3.702 1.289 -0.129; H 2.939 -0.315 0.344; H 1.482 2.266 -0.472; C -2.175 1.304 1.359; C -0.978 0.751 1.571; H -2.810 1.670 2.165; H -2.585 1.416 0.358; H -0.611 0.677 2.596; C -0.653 0.555 -2.749; C -1.113 -0.060 -1.657; H -1.231 0.639 -3.669; H 0.331 1.015 -2.776; H -2.104 -0.516 -1.693; C 0.041 -2.563 1.309; C 0.521 -1.913 0.247; H -0.674 -2.103 1.988; H 0.334 -3.580 1.564; H 1.226 -2.428 -0.407"}}], "notes_on_the_results": {"doubts": ["In ωB97M-V the broken-symmetry singlet (a mixture of spins, with ⟨S²⟩ = 1.03 in ωB97M-V) of [V(vinyl)4]2 is only 1 kJ/mol higher, which is too little to be sure of its spin.", "In PBE0-D3(BJ), [V(vinyl)4]2 has a rearranged form, with 2 C–C bonds formed, that is about 236 kJ/mol lower. The values are for the intact form."], "remarks": ["The dimer is bridged by 2 vinyl."]}, "run_times": ["search over shapes, conformers and spins, with the learned potential OrbMol-v2, 2 runs (21 to 42 atoms): 379 to 2,068 s each on 4 vCPUs (AMD EPYC).", "PBE0-D3(BJ) relaxations and vibrations, in the DFT code (42 atoms): 774 s on one H200.", "single points in four functionals, with PBE0's charges and bond orders, in the DFT code, 2 runs (42 atoms): 1,061 to 1,315 s each on 16 vCPUs (AMD EPYC).", "PBE0-D3(BJ) relaxations and vibrations, in the DFT code (21 atoms): 1,011 s on 8 vCPUs (AMD EPYC).", "single points in four functionals, with PBE0's charges and bond orders, in the DFT code (21 atoms): 595 s on 8 vCPUs (Intel Xeon)."]}